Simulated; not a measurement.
{"formula": "Na3Cr3TiS8", "space_group": "R-3m", "property": "effective masses", "method": {"name": "r²SCAN without spin–orbit coupling or phonons, as the bare bands' conductivity masses, averaged over each edge's carriers at 300 K", "program": "The DFT code and BoltzTraP2 26.3.1", "known_error": "We have no test on magnets, whose masses depend strongly on the functional."}, "notes": ["A carrier's mass is the harmonic mean over directions.", "The distance to the next band is the least at one k-point, among the states within 0.1 eV of the edge.", "The masses are averaged over magnetic domains.", "The moments are held in their order, which a real crystal may have lost at 300 K. Another order, even of nearly the same energy, can halve or double a heavy mass.", "The remaining notes are on the crystal's structure and ground state.", "r²SCAN can choose the wrong magnetic order, or give one to a crystal that really has none."], "caution": "The crystal's structure or ground state is in some doubt; see the notes after the results.", "values": {"electron_mass_mₑ": 1.6, "electron_masses_by_direction_mₑ": {"in the ab plane": 1.1, "along c": 8.3}, "electron_density_of_states_mass_mₑ": 3.1, "effective_density_of_conduction_states_at_300_K_per_cm3": 1.3e+20, "distance_to_the_next_conduction_band_of_its_spin_eV": 0.0, "hole_mass_mₑ": 1.6, "hole_masses_by_direction_mₑ": {"in the ab plane": 1.1, "along c": 22}, "hole_density_of_states_mass_mₑ": 2.8, "effective_density_of_valence_states_at_300_K_per_cm3": 1.2e+20, "distance_to_the_next_valence_band_of_its_spin_eV": 0.0}, "structure": {"cell": {"a": 7.026, "c": 19.857}, "sites": [["Na", "9d", 0.5, 0, 0.5], ["Cr", "9e", 0.5, 0, 0], ["Ti", "3a", 0, 0, 0], ["S", "6c", 0, 0, 0.2668], ["S", "18h", 0.1652, 0.8348, 0.599]], "relaxed_in": "r²SCAN", "starting_structure": "a calculated one from the Alexandria database"}, "ground_state": {"method": "r²SCAN", "program": "dft", "energy_above_hull_meV_per_atom": 7, "magnetic_order": "antiferromagnetic"}, "notes_on_the_results": {"notes": ["The magnetic cell is twice as large as the crystal's primitive cell. That folds the bands, so the next band can be the same one, brought from another wavevector.", "The remaining notes are on the crystal's structure and ground state.", "In its magnetic order, a distortion strains the crystal by up to 0.2% and shifts atoms by up to 0.02 Å, which is averaged out in the structure that is given.", "Without a U, the gap in r²SCAN of a compound with moments on an open d shell can be several times too narrow."]}, "run_times": {"this_property": ["r²SCAN single point with band energies, 6 runs (30 atoms, 100 k-points, spin-polarised): from 75 s (bands at 33 k-points) to 10 min (bands at 320 k-points) on 16 vCPUs (Intel Xeon), summing to 36 min.", "BoltzTraP2, band interpolation and Boltzmann transport (30 atoms, 20 bands, 745 irreducible k-points): 18 s on 4 vCPUs (Intel Xeon).", "Together these used 9.7 vCPU-hours."]}}